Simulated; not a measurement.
{"formula": "Zr4CoPt", "space_group": "P4/mcc", "property": "magnetic moments under pressure", "method": {"name": "r²SCAN, from cells of slightly less and more volume with the shape and atoms relaxed, at 0 K", "program": "dft", "known_error": "In our tests of r²SCAN on three strongly magnetic metals, the net moment's fall with pressure was within 12% of the measured one in two of them, but three times too small in YFe₂, and in 29 crystals whose d ln m/d ln V was 1 or more, another meta-GGA found no magnetic order in half, and typically differed by a factor of two in the rest."}, "notes": ["The values leave out spin–orbit coupling.", "The remaining notes are on the crystal's structure and ground state.", "r²SCAN puts the magnetic metals Cr, Fe and Co too low in energy beside many of their compounds, so one that has been made can seem unstable, most of all where that element is among its competing phases."], "caution": "The crystal's structure or ground state is in some doubt; see the notes after the results.", "structure": {"cell": {"a": 6.483, "c": 5.508}, "sites": [["Zr", "8m", 0.1556, 0.3227, 0], ["Co", "2a", 0, 0, 0.25], ["Pt", "2c", 0.5, 0.5, 0.25]], "relaxed_in": "r²SCAN", "starting_structure": "a calculated one from the Alexandria database"}, "values": {"log_moment_slope_with_log_volume": null, "hydrostatic_bulk_modulus_GPa": 116}, "ground_state": {"method": "r²SCAN", "program": "dft", "energy_above_hull_meV_per_atom": 32, "magnetic_order": "antiferromagnetic", "kind_of_order_is_decided_in_this_method": false}, "notes_on_the_results": {"notes": ["With 2% less and more volume (steps of 0.02 in ln V), and the shape and atoms relaxed, in the same magnetic order, the pressure changes by +2.43 and −2.21 GPa, which is a bulk modulus of 116 GPa. Each 1% of volume changes a by 0.29% and c by 0.43%.", "The moments are lost when squeezed, so no slope is given. From the squeezed cell to the stretched one, the integral of the spin density's size is 0.000, 0.143 and 0.211 μB per atom.", "The remaining notes are on the crystal's structure and ground state.", "The magnetic order is undecided, since the lowest states are too close to rank with confidence. DFT often gives a metal weak moments that the real one lacks, so this one's may not be real."]}, "run_times": {"this_property": ["r²SCAN relaxation in a fixed cell, 6 runs (24 atoms, 192 k-points, spin-polarised): from 1.7 min (2 steps) to 5.6 min (4 steps) on 16 vCPUs (Intel Xeon), summing to 24 min."]}}